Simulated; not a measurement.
{"material": "amorphous Nb₀.₉Al₀.₁O₂.₄ on GaN", "family": "amorphous insulators on GaN and silicon carbide", "design": {"channel": "GaN", "host": "Nb", "guest": "Al", "share": 0.1, "nitrogen": 0}, "what": "one periodic stack of amorphous Nb₀.₉Al₀.₁O₂.₄ and GaN(0001), with two interfaces", "formula": "Al3Ga120Nb27H18N120O81", "method": "Quenched from the melt with the learned potential PET-MAD, and partly relaxed in r²SCAN with the channel's inner planes held. The barriers use this stack's line-up, HSE06 edges for the channel, and dielectric-dependent PBE0 edges for the vibrating glass. The channel is two mirrored halves, whose backs are capped with hydrogen and face each other across a gap.", "check_against_measurements": {"summary": "Barriers for holes were compared with 18 photoemission values from three groups, mostly of simple oxides on GaN. A change of insulator within one group's values was 0.63 eV off, against 1.03 eV for predicting no change, but among the metal oxides alone it was hardly better than predicting no change. Barriers for electrons failed the same check (1.6 eV off, no better than no change), and oxynitrides, the interface's own dipole and the other properties are unchecked.", "properties": {"barrier for holes": {"bar": "missed, with an error in a change of 0.63 eV, where 0.5 was allowed and predicting no change gives 1.03", "least_change_taken_as_resolved": "0.65 eV"}}, "failed": {"barrier for electrons": "an error in a change of 1.63 eV, against a bar of 0.50 and 1.60 for predicting no change"}}, "known_limit": "Against 12 measured cases on GaN and SiC, ten of this method's conduction edges were within about 0.8 eV, as often high as low. MgO's was about 3 eV too low, and that of an oxide of Al and Ti 1.5 eV too high. So a change in the barrier for electrons between insulators was no better than predicting none.", "caveats": ["By our own rule, a cell is partly crystallised if its cations' strongest Bragg peak is over half a perfect crystal's. Glassy ones have 0.15 to 0.4 of it, and some lie between.", "The hybrid's gaps of these glasses can miss those of real films by about 2 eV either way. Silica's is 9.9 eV against a measured 8.9 (Afanas'ev and Stesmans, 2000), and MgO's barriers on GaN are 2.3 eV for holes and 0.1 for electrons, against a measured 1.2 and 2.8 (Supardan and colleagues, 2019)."], "quench_ps": 13.8, "partly_crystallised": false, "strongest_bragg_peak_of_the_cations": 0.275, "barriers_ev": {"electrons": 0.914, "holes": 1.286}, "r2scan_gap_at_one_k_point_ev": 2.412, "largest_force_left_ev_angstrom": 0.303, "structure_from_learned_potential": {"lattice_angstrom": [[9.567, 5.524, 0.0], [-9.567, 5.524, 0.0], [0.0, 0.0, 50.186]], "sites_fractional": [["Ga", 0.0001, 0.4952, 0.5588], ["Ga", 0.1641, 0.828, 0.5572], ["Ga", 0.0011, 0.0049, 0.5589], ["Ga", 0.1725, 0.3322, 0.5601], ["Ga", 0.3339, 0.6633, 0.5601], ["Ga", 0.3331, 0.1644, 0.5577], ["Ga", 0.5045, 0.5008, 0.5612], ["Ga", 0.6657, 0.8343, 0.5578], ["Ga", 0.4939, 0.9968, 0.5583], ["Ga", 0.6673, 0.3351, 0.5604], ["Ga", 0.8326, 0.6659, 0.5591], ["Ga", 0.8301, 0.1651, 0.5579], ["N", 0.1656, 0.6612, 0.5463], ["N", 0.3309, 0.9967, 0.5452], ["N", 0.1687, 0.1665, 0.5458], ["N", 0.3367, 0.4972, 0.5464], ["N", 0.4977, 0.833, 0.5461], ["N", 0.501, 0.3331, 0.5472], ["N", 0.6671, 0.6677, 0.5467], ["N", 0.8336, 0.0007, 0.5458], ["N", 0.6617, 0.1664, 0.5466], ["N", 0.8343, 0.4994, 0.5466], ["N", 0.9979, 0.8346, 0.5472], ["N", 0.0026, 0.3283, 0.5467], ["Ga", 0.167, 0.6653, 0.5074], ["Ga", 0.3334, 0.9998, 0.5067], ["Ga", 0.167, 0.1673, 0.5072], ["Ga", 0.334, 0.4994, 0.5079], ["Ga", 0.4991, 0.8329, 0.5073], ["Ga", 0.5005, 0.3341, 0.5079], ["Ga", 0.666, 0.6662, 0.5076], ["Ga", 0.8335, 0.0001, 0.5071], ["Ga", 0.6656, 0.167, 0.5075], ["Ga", 0.8334, 0.4997, 0.5076], ["Ga", 0.9993, 0.8336, 0.5076], ["Ga", 0.0012, 0.3327, 0.5076], ["N", 0.0, 0.5, 0.4946], ["N", 0.1667, 0.8333, 0.4946], ["N", 0.0, 0.0, 0.4946], ["N", 0.1667, 0.3333, 0.4946], ["N", 0.3333, 0.6667, 0.4946], ["N", 0.3333, 0.1667, 0.4946], ["N", 0.5, 0.5, 0.4946], ["N", 0.6667, 0.8333, 0.4946], ["N", 0.5, 0.0, 0.4946], ["N", 0.6667, 0.3333, 0.4946], ["N", 0.8333, 0.6667, 0.4946], ["N", 0.8333, 0.1667, 0.4946], ["Ga", 0.0, 0.5, 0.4556], ["Ga", 0.1667, 0.8333, 0.4556], ["Ga", 0.0, 0.0, 0.4556], ["Ga", 0.1667, 0.3333, 0.4556], ["Ga", 0.3333, 0.6667, 0.4556], ["Ga", 0.3333, 0.1667, 0.4556], ["Ga", 0.5, 0.5, 0.4556], ["Ga", 0.6667, 0.8333, 0.4556], ["Ga", 0.5, 0.0, 0.4556], ["Ga", 0.6667, 0.3333, 0.4556], ["Ga", 0.8333, 0.6667, 0.4556], ["Ga", 0.8333, 0.1667, 0.4556], ["N", 0.1667, 0.6667, 0.4428], ["N", 0.3333, 1.0, 0.4428], ["N", 0.1667, 0.1667, 0.4428], ["N", 0.3333, 0.5, 0.4428], ["N", 0.5, 0.8333, 0.4428], ["N", 0.5, 0.3333, 0.4428], ["N", 0.6667, 0.6667, 0.4428], ["N", 0.8333, 1.0, 0.4428], ["N", 0.6667, 0.1667, 0.4428], ["N", 0.8333, 0.5, 0.4428], ["N", 0.0, 0.8333, 0.4428], ["N", 1.0, 0.3333, 0.4428], ["Ga", 0.1667, 0.6667, 0.4038], ["Ga", 0.3333, 1.0, 0.4038], ["Ga", 0.1667, 0.1667, 0.4038], ["Ga", 0.3333, 0.5, 0.4038], ["Ga", 0.5, 0.8333, 0.4038], ["Ga", 0.5, 0.3333, 0.4038], ["Ga", 0.6667, 0.6667, 0.4038], ["Ga", 0.8333, 1.0, 0.4038], ["Ga", 0.6667, 0.1667, 0.4038], ["Ga", 0.8333, 0.5, 0.4038], ["Ga", 0.0, 0.8333, 0.4038], ["Ga", 1.0, 0.3333, 0.4038], ["N", 0.0, 0.5, 0.3911], ["N", 0.1667, 0.8333, 0.3911], ["N", 0.0, 0.0, 0.3911], ["N", 0.1667, 0.3333, 0.3911], ["N", 0.3333, 0.6667, 0.3911], ["N", 0.3333, 0.1667, 0.3911], ["N", 0.5, 0.5, 0.3911], ["N", 0.6667, 0.8333, 0.3911], ["N", 0.5, 0.0, 0.3911], ["N", 0.6667, 0.3333, 0.3911], ["N", 0.8333, 0.6667, 0.3911], ["N", 0.8333, 0.1667, 0.3911], ["Ga", 0.0, 0.5, 0.3521], ["Ga", 0.1667, 0.8333, 0.3521], ["Ga", 0.0, 0.0, 0.3521], ["Ga", 0.1667, 0.3333, 0.3521], ["Ga", 0.3333, 0.6667, 0.3521], ["Ga", 0.3333, 0.1667, 0.3521], ["Ga", 0.5, 0.5, 0.3521], ["Ga", 0.6667, 0.8333, 0.3521], ["Ga", 0.5, 0.0, 0.3521], ["Ga", 0.6667, 0.3333, 0.3521], ["Ga", 0.8333, 0.6667, 0.3521], ["Ga", 0.8333, 0.1667, 0.3521], ["N", 0.1667, 0.6667, 0.3393], ["N", 0.3333, 1.0, 0.3393], ["N", 0.1667, 0.1667, 0.3393], ["N", 0.3333, 0.5, 0.3393], ["N", 0.5, 0.8333, 0.3393], ["N", 0.5, 0.3333, 0.3393], ["N", 0.6667, 0.6667, 0.3393], ["N", 0.8333, 1.0, 0.3393], ["N", 0.6667, 0.1667, 0.3393], ["N", 0.8333, 0.5, 0.3393], ["N", 0.0, 0.8333, 0.3393], ["N", 1.0, 0.3333, 0.3393], ["H", 0.3333, 1.0, 0.319], ["H", 0.1667, 0.1667, 0.319], ["H", 0.3333, 0.5, 0.319], ["H", 0.5, 0.8333, 0.319], ["H", 0.6667, 0.6667, 0.319], ["H", 0.6667, 0.1667, 0.319], ["H", 0.8333, 0.5, 0.319], ["H", 0.0, 0.8333, 0.319], ["H", 1.0, 0.3333, 0.319], ["Ga", 0.9981, 0.5026, 0.0002], ["Ga", 0.1628, 0.8301, 0.9994], ["Ga", 0.9954, 0.9976, 0.9996], ["Ga", 0.1657, 0.3365, 0.9994], ["Ga", 0.3336, 0.6671, 0.0003], ["Ga", 0.3309, 0.1659, 0.0068], ["Ga", 0.4961, 0.4995, 0.9985], ["Ga", 0.6684, 0.8333, 0.0005], ["Ga", 0.4994, 0.9992, 0.9991], ["Ga", 0.6663, 0.3359, 0.9991], ["Ga", 0.8283, 0.6623, 0.0002], ["Ga", 0.8367, 0.1677, 0.9994], ["N", 0.1676, 0.6677, 0.0132], ["N", 0.3309, 0.9981, 0.0127], ["N", 0.1634, 0.1663, 0.0127], ["N", 0.3322, 0.5005, 0.0125], ["N", 0.501, 0.8345, 0.0126], ["N", 0.4976, 0.3334, 0.0131], ["N", 0.6616, 0.6622, 0.013], ["N", 0.8331, 0.0016, 0.0136], ["N", 0.6663, 0.1672, 0.0109], ["N", 0.83, 0.4981, 0.0136], ["N", 0.9979, 0.8317, 0.0123], ["N", 0.0006, 0.3368, 0.0127], ["Ga", 0.1668, 0.6664, 0.0517], ["Ga", 0.333, 0.9978, 0.0522], ["Ga", 0.1643, 0.1666, 0.0522], ["Ga", 0.3336, 0.5002, 0.0514], ["Ga", 0.5005, 0.8333, 0.0514], ["Ga", 0.5018, 0.3356, 0.0522], ["Ga", 0.666, 0.666, 0.0515], ["Ga", 0.8332, 0.0003, 0.0518], ["Ga", 0.6671, 0.167, 0.0508], ["Ga", 0.8332, 0.5, 0.0518], ["Ga", 0.9997, 0.833, 0.0513], ["Ga", 0.0001, 0.3341, 0.0514], ["N", 0.0, 0.5, 0.0645], ["N", 0.1667, 0.8333, 0.0645], ["N", 0.0, 0.0, 0.0645], ["N", 0.1667, 0.3333, 0.0645], ["N", 0.3333, 0.6667, 0.0645], ["N", 0.3333, 0.1667, 0.0645], ["N", 0.5, 0.5, 0.0645], ["N", 0.6667, 0.8333, 0.0645], ["N", 0.5, 0.0, 0.0645], ["N", 0.6667, 0.3333, 0.0645], ["N", 0.8333, 0.6667, 0.0645], ["N", 0.8333, 0.1667, 0.0645], ["Ga", 0.0, 0.5, 0.1035], ["Ga", 0.1667, 0.8333, 0.1035], ["Ga", 0.0, 0.0, 0.1035], ["Ga", 0.1667, 0.3333, 0.1035], ["Ga", 0.3333, 0.6667, 0.1035], ["Ga", 0.3333, 0.1667, 0.1035], ["Ga", 0.5, 0.5, 0.1035], ["Ga", 0.6667, 0.8333, 0.1035], ["Ga", 0.5, 0.0, 0.1035], ["Ga", 0.6667, 0.3333, 0.1035], ["Ga", 0.8333, 0.6667, 0.1035], ["Ga", 0.8333, 0.1667, 0.1035], ["N", 0.1667, 0.6667, 0.1163], ["N", 0.3333, 1.0, 0.1163], ["N", 0.1667, 0.1667, 0.1163], ["N", 0.3333, 0.5, 0.1163], ["N", 0.5, 0.8333, 0.1163], ["N", 0.5, 0.3333, 0.1163], ["N", 0.6667, 0.6667, 0.1163], ["N", 0.8333, 1.0, 0.1163], ["N", 0.6667, 0.1667, 0.1163], ["N", 0.8333, 0.5, 0.1163], ["N", 0.0, 0.8333, 0.1163], ["N", 1.0, 0.3333, 0.1163], ["Ga", 0.1667, 0.6667, 0.1553], ["Ga", 0.3333, 1.0, 0.1553], ["Ga", 0.1667, 0.1667, 0.1553], ["Ga", 0.3333, 0.5, 0.1553], ["Ga", 0.5, 0.8333, 0.1553], ["Ga", 0.5, 0.3333, 0.1553], ["Ga", 0.6667, 0.6667, 0.1553], ["Ga", 0.8333, 1.0, 0.1553], ["Ga", 0.6667, 0.1667, 0.1553], ["Ga", 0.8333, 0.5, 0.1553], ["Ga", 0.0, 0.8333, 0.1553], ["Ga", 1.0, 0.3333, 0.1553], ["N", 0.0, 0.5, 0.168], ["N", 0.1667, 0.8333, 0.168], ["N", 0.0, 0.0, 0.168], ["N", 0.1667, 0.3333, 0.168], ["N", 0.3333, 0.6667, 0.168], ["N", 0.3333, 0.1667, 0.168], ["N", 0.5, 0.5, 0.168], ["N", 0.6667, 0.8333, 0.168], ["N", 0.5, 0.0, 0.168], ["N", 0.6667, 0.3333, 0.168], ["N", 0.8333, 0.6667, 0.168], ["N", 0.8333, 0.1667, 0.168], ["Ga", 0.0, 0.5, 0.207], ["Ga", 0.1667, 0.8333, 0.207], ["Ga", 0.0, 0.0, 0.207], ["Ga", 0.1667, 0.3333, 0.207], ["Ga", 0.3333, 0.6667, 0.207], ["Ga", 0.3333, 0.1667, 0.207], ["Ga", 0.5, 0.5, 0.207], ["Ga", 0.6667, 0.8333, 0.207], ["Ga", 0.5, 0.0, 0.207], ["Ga", 0.6667, 0.3333, 0.207], ["Ga", 0.8333, 0.6667, 0.207], ["Ga", 0.8333, 0.1667, 0.207], ["N", 0.1667, 0.6667, 0.2198], ["N", 0.3333, 1.0, 0.2198], ["N", 0.1667, 0.1667, 0.2198], ["N", 0.3333, 0.5, 0.2198], ["N", 0.5, 0.8333, 0.2198], ["N", 0.5, 0.3333, 0.2198], ["N", 0.6667, 0.6667, 0.2198], ["N", 0.8333, 1.0, 0.2198], ["N", 0.6667, 0.1667, 0.2198], ["N", 0.8333, 0.5, 0.2198], ["N", 0.0, 0.8333, 0.2198], ["N", 1.0, 0.3333, 0.2198], ["H", 0.3333, 1.0, 0.2401], ["H", 0.1667, 0.1667, 0.2401], ["H", 0.3333, 0.5, 0.2401], ["H", 0.5, 0.8333, 0.2401], ["H", 0.6667, 0.6667, 0.2401], ["H", 0.6667, 0.1667, 0.2401], ["H", 0.8333, 0.5, 0.2401], ["H", 0.0, 0.8333, 0.2401], ["H", 1.0, 0.3333, 0.2401], ["O", 0.7172, 0.3172, 0.8324], ["Nb", 0.0864, 0.3766, 0.8807], ["O", 0.94, 0.0428, 0.6494], ["O", 0.3985, 0.8158, 0.849], ["O", 0.6781, 0.665, 0.9229], ["O", 0.8654, 0.6857, 0.6473], ["O", 0.4018, 0.8547, 0.9091], ["O", 0.1636, 0.7741, 0.6465], ["O", 0.6982, 0.8349, 0.9651], ["O", 0.7271, 0.8163, 0.6855], ["O", 0.4696, 0.5793, 0.6963], ["Nb", 0.6454, 0.4835, 0.9377], ["O", 0.4211, 0.1064, 0.6985], ["Nb", 0.8769, 0.3179, 0.6211], ["O", 0.9114, 0.2904, 0.8041], ["O", 0.3834, 0.2192, 0.7982], ["Nb", 0.9946, 0.157, 0.9399], ["O", 0.1405, 0.0021, 0.6351], ["O", 0.3517, 0.2845, 0.6909], ["O", 0.8012, 0.0884, 0.6967], ["O", 0.1839, 0.1933, 0.9246], ["O", 0.9413, 0.6913, 0.7505], ["Nb", 0.5287, 0.1701, 0.7285], ["O", 0.4803, 0.6041, 0.8667], ["O", 0.6888, 0.3562, 0.7218], ["O", 0.2085, 0.3408, 0.8601], ["O", 0.6747, 0.3593, 0.5978], ["Nb", 0.4218, 0.4452, 0.668], ["O", 0.6772, 0.8795, 0.5937], ["O", 0.6457, 0.362, 0.9639], ["Al", 0.3589, 0.5075, 0.6087], ["O", 0.1696, 0.818, 0.9625], ["O", 0.582, 0.4729, 0.6508], ["O", 0.1399, 0.5615, 0.873], ["O", 0.5517, 0.6177, 0.7547], ["O", 0.4742, 0.9849, 0.5978], ["O", 0.6998, 0.8671, 0.7352], ["O", 0.9565, 0.6224, 0.8054], ["O", 0.34, 0.6805, 0.9631], ["O", 0.9746, 0.6169, 0.6953], ["Nb", 0.2672, 0.7605, 0.8801], ["O", 0.7451, 0.1298, 0.6417], ["O", 0.7949, 0.7619, 0.793], ["O", 0.3464, 0.5117, 0.6437], ["O", 0.1711, 0.8239, 0.5936], ["Al", 0.7432, 0.0375, 0.7295], ["O", 0.8232, 0.4323, 0.6398], ["O", 0.6315, 0.4885, 0.7994], ["O", 0.4843, 0.3729, 0.9177], ["O", 0.5899, 0.0475, 0.7307], ["Nb", 0.5656, 0.3156, 0.8169], ["Nb", 0.7727, 0.9829, 0.6666], ["O", 0.4981, 0.36, 0.8476], ["Nb", 0.8619, 0.5399, 0.7253], ["Nb", 0.2863, 0.1062, 0.6713], ["O", 0.2671, 0.2472, 0.6469], ["Nb", 0.7187, 0.5111, 0.6211], ["O", 0.3962, 0.8966, 0.7887], ["O", 0.3931, 0.0655, 0.6479], ["O", 0.319, 0.123, 0.594], ["O", 0.9713, 0.8049, 0.9264], ["Nb", 0.8391, 0.2926, 0.7716], ["O", 0.6884, 0.0502, 0.8309], ["O", 0.5138, 0.5038, 0.5984], ["Nb", 0.3181, 0.3739, 0.9331], ["O", 0.349, 0.6448, 0.5951], ["O", 0.7862, 0.1601, 0.5943], ["O", 0.9336, 0.4514, 0.748], ["O", 0.0143, 0.0631, 0.5944], ["O", 0.5994, 0.8762, 0.6455], ["O", 0.8511, 0.1552, 0.7531], ["O", 0.2756, 0.4701, 0.9102], ["O", 0.4582, 0.9727, 0.9633], ["O", 0.0022, 0.2896, 0.9134], ["Nb", 0.5911, 0.6449, 0.7905], ["O", 0.4689, 0.0831, 0.8206], ["O", 0.9731, 0.444, 0.5943], ["O", 0.8122, 0.646, 0.5959], ["O", 0.4232, 0.5266, 0.8116], ["O", 0.8795, 0.1795, 0.9639], ["Nb", 0.3966, 0.4591, 0.8471], ["O", 0.8159, 0.5117, 0.9206], ["Nb", 0.2726, 0.9736, 0.6158], ["Nb", 0.9843, 0.6479, 0.9373], ["O", 0.5684, 0.7976, 0.8026], ["O", 0.3794, 0.0946, 0.753], ["O", 0.9289, 0.2799, 0.8604], ["O", 0.9895, 0.5348, 0.965], ["O", 0.0233, 0.2937, 0.6336], ["Nb", 0.6324, 0.6987, 0.7171], ["O", 0.1248, 0.9456, 0.685], ["O", 0.9894, 0.0025, 0.9633], ["O", 0.6565, 0.2476, 0.7751], ["O", 0.7375, 0.6141, 0.7172], ["O", 0.2137, 0.3356, 0.5974], ["Nb", 0.5098, 0.9178, 0.8202], ["O", 0.4781, 0.4807, 0.9619], ["O", 0.1858, 0.8506, 0.8717], ["O", 0.1499, 0.6875, 0.9187], ["O", 0.141, 0.9221, 0.7926], ["Al", 0.8121, 0.2298, 0.8339], ["Nb", 0.9602, 0.7528, 0.7866], ["Nb", 0.8166, 0.8278, 0.9389], ["O", 0.8175, 0.6572, 0.9637], ["Nb", 0.0264, 0.7604, 0.6665], ["O", 0.1737, 0.327, 0.9631], ["Nb", 0.629, 0.9836, 0.6146], ["Nb", 0.0975, 0.1702, 0.6241], ["O", 0.8649, 0.996, 0.9199], ["Nb", 0.3275, 0.8163, 0.9443], ["Nb", 0.3375, 0.0345, 0.7893]]}, "structure_after_r2scan": {"lattice_angstrom": [[9.567, 5.524, 0.0], [-9.567, 5.524, 0.0], [0.0, 0.0, 50.186]], "sites_fractional": [["Ga", 0.0006, 0.4962, 0.5584], ["Ga", 0.1668, 0.8283, 0.5569], ["Ga", 0.0004, 0.0054, 0.5587], ["Ga", 0.1726, 0.332, 0.5602], ["Ga", 0.3351, 0.663, 0.5604], ["Ga", 0.3318, 0.1627, 0.5586], ["Ga", 0.5047, 0.5, 0.5613], ["Ga", 0.6653, 0.8345, 0.5582], ["Ga", 0.4945, 0.9972, 0.5587], ["Ga", 0.6687, 0.3348, 0.5609], ["Ga", 0.8331, 0.6659, 0.5581], ["Ga", 0.8302, 0.1643, 0.5581], ["N", 0.1672, 0.6609, 0.5461], ["N", 0.3322, 0.9978, 0.5452], ["N", 0.1693, 0.1668, 0.5458], ["N", 0.3374, 0.4967, 0.5465], ["N", 0.4978, 0.8331, 0.5462], ["N", 0.501, 0.3318, 0.5478], ["N", 0.6662, 0.6675, 0.5467], ["N", 0.8325, 0.9998, 0.5455], ["N", 0.6624, 0.1666, 0.5466], ["N", 0.8342, 0.499, 0.5461], ["N", 0.0, 0.8356, 0.5472], ["N", 0.0026, 0.3284, 0.5468], ["Ga", 0.1673, 0.6652, 0.5073], ["Ga", 0.3339, 0.0003, 0.5068], ["Ga", 0.1673, 0.1675, 0.5073], ["Ga", 0.3341, 0.4994, 0.508], ["Ga", 0.4991, 0.8331, 0.5075], ["Ga", 0.5004, 0.3337, 0.5082], ["Ga", 0.6655, 0.6663, 0.5076], ["Ga", 0.8332, 0.0001, 0.507], ["Ga", 0.6656, 0.167, 0.5076], ["Ga", 0.8331, 0.4992, 0.5074], ["Ga", 0.9998, 0.834, 0.5075], ["Ga", 0.0011, 0.3325, 0.5077], ["N", 0.0, 0.5, 0.4946], ["N", 0.1667, 0.8333, 0.4946], ["N", 0.0, 0.0, 0.4946], ["N", 0.1667, 0.3333, 0.4946], ["N", 0.3333, 0.6667, 0.4946], ["N", 0.3333, 0.1667, 0.4946], ["N", 0.5, 0.5, 0.4946], ["N", 0.6667, 0.8333, 0.4946], ["N", 0.5, 0.0, 0.4946], ["N", 0.6667, 0.3333, 0.4946], ["N", 0.8333, 0.6667, 0.4946], ["N", 0.8333, 0.1667, 0.4946], ["Ga", 0.0, 0.5, 0.4556], ["Ga", 0.1667, 0.8333, 0.4556], ["Ga", 0.0, 0.0, 0.4556], ["Ga", 0.1667, 0.3333, 0.4556], ["Ga", 0.3333, 0.6667, 0.4556], ["Ga", 0.3333, 0.1667, 0.4556], ["Ga", 0.5, 0.5, 0.4556], ["Ga", 0.6667, 0.8333, 0.4556], ["Ga", 0.5, 0.0, 0.4556], ["Ga", 0.6667, 0.3333, 0.4556], ["Ga", 0.8333, 0.6667, 0.4556], ["Ga", 0.8333, 0.1667, 0.4556], ["N", 0.1667, 0.6667, 0.4428], ["N", 0.3333, 1.0, 0.4428], ["N", 0.1667, 0.1667, 0.4428], ["N", 0.3333, 0.5, 0.4428], ["N", 0.5, 0.8333, 0.4428], ["N", 0.5, 0.3333, 0.4428], ["N", 0.6667, 0.6667, 0.4428], ["N", 0.8333, 1.0, 0.4428], ["N", 0.6667, 0.1667, 0.4428], ["N", 0.8333, 0.5, 0.4428], ["N", 0.0, 0.8333, 0.4428], ["N", 1.0, 0.3333, 0.4428], ["Ga", 0.1667, 0.6667, 0.4038], ["Ga", 0.3333, 1.0, 0.4038], ["Ga", 0.1667, 0.1667, 0.4038], ["Ga", 0.3333, 0.5, 0.4038], ["Ga", 0.5, 0.8333, 0.4038], ["Ga", 0.5, 0.3333, 0.4038], ["Ga", 0.6667, 0.6667, 0.4038], ["Ga", 0.8333, 1.0, 0.4038], ["Ga", 0.6667, 0.1667, 0.4038], ["Ga", 0.8333, 0.5, 0.4038], ["Ga", 0.0, 0.8333, 0.4038], ["Ga", 1.0, 0.3333, 0.4038], ["N", 0.0, 0.5, 0.3911], ["N", 0.1667, 0.8333, 0.3911], ["N", 0.0, 0.0, 0.3911], ["N", 0.1667, 0.3333, 0.3911], ["N", 0.3333, 0.6667, 0.3911], ["N", 0.3333, 0.1667, 0.3911], ["N", 0.5, 0.5, 0.3911], ["N", 0.6667, 0.8333, 0.3911], ["N", 0.5, 0.0, 0.3911], ["N", 0.6667, 0.3333, 0.3911], ["N", 0.8333, 0.6667, 0.3911], ["N", 0.8333, 0.1667, 0.3911], ["Ga", 0.0, 0.5, 0.3521], ["Ga", 0.1667, 0.8333, 0.3521], ["Ga", 0.0, 0.0, 0.3521], ["Ga", 0.1667, 0.3333, 0.3521], ["Ga", 0.3333, 0.6667, 0.3521], ["Ga", 0.3333, 0.1667, 0.3521], ["Ga", 0.5, 0.5, 0.3521], ["Ga", 0.6667, 0.8333, 0.3521], ["Ga", 0.5, 0.0, 0.3521], ["Ga", 0.6667, 0.3333, 0.3521], ["Ga", 0.8333, 0.6667, 0.3521], ["Ga", 0.8333, 0.1667, 0.3521], ["N", 0.1667, 0.6667, 0.3393], ["N", 0.3333, 1.0, 0.3393], ["N", 0.1667, 0.1667, 0.3393], ["N", 0.3333, 0.5, 0.3393], ["N", 0.5, 0.8333, 0.3393], ["N", 0.5, 0.3333, 0.3393], ["N", 0.6667, 0.6667, 0.3393], ["N", 0.8333, 1.0, 0.3393], ["N", 0.6667, 0.1667, 0.3393], ["N", 0.8333, 0.5, 0.3393], ["N", 0.0, 0.8333, 0.3393], ["N", 1.0, 0.3333, 0.3393], ["H", 0.3333, 1.0, 0.319], ["H", 0.1667, 0.1667, 0.319], ["H", 0.3333, 0.5, 0.319], ["H", 0.5, 0.8333, 0.319], ["H", 0.6667, 0.6667, 0.319], ["H", 0.6667, 0.1667, 0.319], ["H", 0.8333, 0.5, 0.319], ["H", 0.0, 0.8333, 0.319], ["H", 1.0, 0.3333, 0.319], ["Ga", 0.9996, 0.5045, 0.9999], ["Ga", 0.1642, 0.8318, 0.9997], ["Ga", 0.9969, 0.9995, 0.9994], ["Ga", 0.1673, 0.338, 0.9994], ["Ga", 0.3348, 0.6688, 0.0004], ["Ga", 0.3322, 0.1675, 0.0066], ["Ga", 0.4978, 0.5012, 0.9987], ["Ga", 0.6699, 0.8348, 0.0004], ["Ga", 0.5007, 0.0009, 0.9996], ["Ga", 0.6679, 0.3378, 0.999], ["Ga", 0.8301, 0.6643, 0.0001], ["Ga", 0.8385, 0.1695, 0.9993], ["N", 0.1689, 0.6693, 0.0132], ["N", 0.3321, 0.9997, 0.0129], ["N", 0.1646, 0.1679, 0.0127], ["N", 0.3338, 0.5021, 0.0125], ["N", 0.5028, 0.8359, 0.0126], ["N", 0.4993, 0.335, 0.013], ["N", 0.6636, 0.6641, 0.0129], ["N", 0.8347, 0.0031, 0.0135], ["N", 0.6684, 0.1693, 0.011], ["N", 0.8318, 0.5001, 0.0134], ["N", 0.999, 0.8336, 0.0122], ["N", 0.0024, 0.3387, 0.0125], ["Ga", 0.1668, 0.6665, 0.0516], ["Ga", 0.333, 0.998, 0.0523], ["Ga", 0.1643, 0.1667, 0.0521], ["Ga", 0.3336, 0.5004, 0.0514], ["Ga", 0.5007, 0.8334, 0.0515], ["Ga", 0.502, 0.3358, 0.0521], ["Ga", 0.6663, 0.6662, 0.0515], ["Ga", 0.8333, 0.0005, 0.0517], ["Ga", 0.6675, 0.1674, 0.0508], ["Ga", 0.8335, 0.5003, 0.0517], ["Ga", 0.9996, 0.8332, 0.0513], ["Ga", 0.0003, 0.3345, 0.0513], ["N", 0.0, 0.5, 0.0645], ["N", 0.1667, 0.8333, 0.0645], ["N", 0.0, 0.0, 0.0645], ["N", 0.1667, 0.3333, 0.0645], ["N", 0.3333, 0.6667, 0.0645], ["N", 0.3333, 0.1667, 0.0645], ["N", 0.5, 0.5, 0.0645], ["N", 0.6667, 0.8333, 0.0645], ["N", 0.5, 0.0, 0.0645], ["N", 0.6667, 0.3333, 0.0645], ["N", 0.8333, 0.6667, 0.0645], ["N", 0.8333, 0.1667, 0.0645], ["Ga", 0.0, 0.5, 0.1035], ["Ga", 0.1667, 0.8333, 0.1035], ["Ga", 0.0, 0.0, 0.1035], ["Ga", 0.1667, 0.3333, 0.1035], ["Ga", 0.3333, 0.6667, 0.1035], ["Ga", 0.3333, 0.1667, 0.1035], ["Ga", 0.5, 0.5, 0.1035], ["Ga", 0.6667, 0.8333, 0.1035], ["Ga", 0.5, 0.0, 0.1035], ["Ga", 0.6667, 0.3333, 0.1035], ["Ga", 0.8333, 0.6667, 0.1035], ["Ga", 0.8333, 0.1667, 0.1035], ["N", 0.1667, 0.6667, 0.1163], ["N", 0.3333, 1.0, 0.1163], ["N", 0.1667, 0.1667, 0.1163], ["N", 0.3333, 0.5, 0.1163], ["N", 0.5, 0.8333, 0.1163], ["N", 0.5, 0.3333, 0.1163], ["N", 0.6667, 0.6667, 0.1163], ["N", 0.8333, 1.0, 0.1163], ["N", 0.6667, 0.1667, 0.1163], ["N", 0.8333, 0.5, 0.1163], ["N", 0.0, 0.8333, 0.1163], ["N", 1.0, 0.3333, 0.1163], ["Ga", 0.1667, 0.6667, 0.1553], ["Ga", 0.3333, 1.0, 0.1553], ["Ga", 0.1667, 0.1667, 0.1553], ["Ga", 0.3333, 0.5, 0.1553], ["Ga", 0.5, 0.8333, 0.1553], ["Ga", 0.5, 0.3333, 0.1553], ["Ga", 0.6667, 0.6667, 0.1553], ["Ga", 0.8333, 1.0, 0.1553], ["Ga", 0.6667, 0.1667, 0.1553], ["Ga", 0.8333, 0.5, 0.1553], ["Ga", 0.0, 0.8333, 0.1553], ["Ga", 1.0, 0.3333, 0.1553], ["N", 0.0, 0.5, 0.168], ["N", 0.1667, 0.8333, 0.168], ["N", 0.0, 0.0, 0.168], ["N", 0.1667, 0.3333, 0.168], ["N", 0.3333, 0.6667, 0.168], ["N", 0.3333, 0.1667, 0.168], ["N", 0.5, 0.5, 0.168], ["N", 0.6667, 0.8333, 0.168], ["N", 0.5, 0.0, 0.168], ["N", 0.6667, 0.3333, 0.168], ["N", 0.8333, 0.6667, 0.168], ["N", 0.8333, 0.1667, 0.168], ["Ga", 0.0, 0.5, 0.207], ["Ga", 0.1667, 0.8333, 0.207], ["Ga", 0.0, 0.0, 0.207], ["Ga", 0.1667, 0.3333, 0.207], ["Ga", 0.3333, 0.6667, 0.207], ["Ga", 0.3333, 0.1667, 0.207], ["Ga", 0.5, 0.5, 0.207], ["Ga", 0.6667, 0.8333, 0.207], ["Ga", 0.5, 0.0, 0.207], ["Ga", 0.6667, 0.3333, 0.207], ["Ga", 0.8333, 0.6667, 0.207], ["Ga", 0.8333, 0.1667, 0.207], ["N", 0.1667, 0.6667, 0.2198], ["N", 0.3333, 1.0, 0.2198], ["N", 0.1667, 0.1667, 0.2198], ["N", 0.3333, 0.5, 0.2198], ["N", 0.5, 0.8333, 0.2198], ["N", 0.5, 0.3333, 0.2198], ["N", 0.6667, 0.6667, 0.2198], ["N", 0.8333, 1.0, 0.2198], ["N", 0.6667, 0.1667, 0.2198], ["N", 0.8333, 0.5, 0.2198], ["N", 0.0, 0.8333, 0.2198], ["N", 1.0, 0.3333, 0.2198], ["H", 0.3333, 1.0, 0.2401], ["H", 0.1667, 0.1667, 0.2401], ["H", 0.3333, 0.5, 0.2401], ["H", 0.5, 0.8333, 0.2401], ["H", 0.6667, 0.6667, 0.2401], ["H", 0.6667, 0.1667, 0.2401], ["H", 0.8333, 0.5, 0.2401], ["H", 0.0, 0.8333, 0.2401], ["H", 1.0, 0.3333, 0.2401], ["O", 0.7233, 0.3389, 0.8326], ["Nb", 0.0958, 0.3929, 0.8818], ["O", 0.9306, 0.0449, 0.6484], ["O", 0.4258, 0.8447, 0.8509], ["O", 0.6837, 0.6693, 0.9227], ["O", 0.8592, 0.6904, 0.6436], ["O", 0.4126, 0.8663, 0.9106], ["O", 0.1632, 0.7787, 0.6458], ["O", 0.703, 0.8387, 0.9651], ["O", 0.7349, 0.8515, 0.6876], ["O", 0.4846, 0.6343, 0.6994], ["Nb", 0.6525, 0.489, 0.9377], ["O", 0.4349, 0.1591, 0.7031], ["Nb", 0.8654, 0.327, 0.6198], ["O", 0.9251, 0.324, 0.8042], ["O", 0.3649, 0.2062, 0.8044], ["Nb", 0.9999, 0.1623, 0.9398], ["O", 0.0948, 0.9555, 0.6303], ["O", 0.3606, 0.3323, 0.6881], ["O", 0.8279, 0.1284, 0.6965], ["O", 0.1891, 0.1988, 0.9243], ["O", 0.9601, 0.7362, 0.7474], ["Nb", 0.5564, 0.2148, 0.7324], ["O", 0.4779, 0.6173, 0.8679], ["O", 0.6983, 0.3955, 0.7198], ["O", 0.2099, 0.3493, 0.8606], ["O", 0.6832, 0.3575, 0.5983], ["Nb", 0.451, 0.5025, 0.6716], ["O", 0.6752, 0.8782, 0.5941], ["O", 0.6518, 0.366, 0.9638], ["Al", 0.3604, 0.5045, 0.6093], ["O", 0.1707, 0.8221, 0.9628], ["O", 0.5935, 0.5024, 0.652], ["O", 0.162, 0.5796, 0.8727], ["O", 0.5592, 0.6558, 0.7568], ["O", 0.4775, 0.9885, 0.5975], ["O", 0.7317, 0.9221, 0.7376], ["O", 0.9361, 0.5716, 0.7902], ["O", 0.3408, 0.6832, 0.9633], ["O", 0.9751, 0.6648, 0.6915], ["Nb", 0.2871, 0.7779, 0.8807], ["O", 0.7393, 0.1416, 0.6418], ["O", 0.8036, 0.7498, 0.7941], ["O", 0.3477, 0.5124, 0.6444], ["O", 0.1844, 0.8201, 0.5929], ["Al", 0.7791, 0.0946, 0.7301], ["O", 0.8163, 0.4391, 0.6401], ["O", 0.6126, 0.4821, 0.7977], ["O", 0.4898, 0.3788, 0.9179], ["O", 0.619, 0.0952, 0.7291], ["Nb", 0.5617, 0.3224, 0.8189], ["Nb", 0.7755, 0.0121, 0.6672], ["O", 0.5024, 0.3773, 0.8492], ["Nb", 0.8741, 0.5787, 0.7214], ["Nb", 0.3045, 0.135, 0.6743], ["O", 0.2346, 0.2131, 0.6462], ["Nb", 0.7147, 0.5191, 0.6206], ["O", 0.402, 0.8989, 0.7923], ["O", 0.3802, 0.0688, 0.6493], ["O", 0.3045, 0.1154, 0.5946], ["O", 0.9755, 0.8101, 0.926], ["Nb", 0.871, 0.363, 0.7722], ["O", 0.7115, 0.0769, 0.8316], ["O", 0.5167, 0.5, 0.599], ["Nb", 0.3244, 0.3787, 0.9333], ["O", 0.357, 0.6438, 0.5951], ["O", 0.7848, 0.1609, 0.5942], ["O", 0.9564, 0.4971, 0.741], ["O", 0.005, 0.0693, 0.5931], ["O", 0.5998, 0.8896, 0.6466], ["O", 0.8811, 0.226, 0.7523], ["O", 0.2805, 0.4759, 0.9108], ["O", 0.4609, 0.9773, 0.9639], ["O", 0.0085, 0.2965, 0.9137], ["Nb", 0.5965, 0.6549, 0.7922], ["O", 0.4999, 0.1063, 0.8177], ["O", 0.9728, 0.4534, 0.594], ["O", 0.8097, 0.6452, 0.5944], ["O", 0.4248, 0.543, 0.8128], ["O", 0.8827, 0.1811, 0.9639], ["Nb", 0.3968, 0.4721, 0.8481], ["O", 0.8223, 0.5195, 0.9205], ["Nb", 0.2572, 0.9649, 0.6167], ["Nb", 0.9913, 0.6549, 0.9375], ["O", 0.5949, 0.8156, 0.8057], ["O", 0.4021, 0.1131, 0.757], ["O", 0.9389, 0.3083, 0.861], ["O", 0.9942, 0.5381, 0.9647], ["O", 0.0126, 0.297, 0.6318], ["Nb", 0.6493, 0.7484, 0.7206], ["O", 0.1385, 0.9796, 0.6835], ["O", 0.9948, 0.0057, 0.9631], ["O", 0.6814, 0.2959, 0.7715], ["O", 0.7425, 0.6528, 0.7194], ["O", 0.2146, 0.3389, 0.5973], ["Nb", 0.535, 0.9375, 0.8216], ["O", 0.4827, 0.485, 0.9621], ["O", 0.205, 0.8681, 0.8727], ["O", 0.1569, 0.6955, 0.9187], ["O", 0.1426, 0.9007, 0.7936], ["Al", 0.8265, 0.2585, 0.8336], ["Nb", 0.9641, 0.7435, 0.784], ["Nb", 0.8218, 0.8337, 0.9387], ["O", 0.8229, 0.6619, 0.9635], ["Nb", 0.0283, 0.7999, 0.6596], ["O", 0.1771, 0.3286, 0.9631], ["Nb", 0.63, 0.987, 0.6143], ["Nb", 0.0849, 0.1744, 0.6233], ["O", 0.8701, 0.0014, 0.9197], ["Nb", 0.3307, 0.8216, 0.945], ["Nb", 0.3412, 0.0356, 0.791]]}, "definitions": "The barrier for holes is the channel's valence edge less the insulator's, and that for electrons is the insulator's conduction edge less the channel's. By our own rule, the glass's valence edge passes over one filled level for every 20 anions, which in oxides usually puts it 0.2 to 0.7 eV under the highest, and with nitrogen can put it further. Its conduction edge passes over up to as many empty levels that are spread over fewer than ten atoms.", "run_times": ["r²SCAN and HSE06 on the channel's crystal (4 atoms): 11 s on 16 vCPUs (Intel Xeon).", "melt, quench and vibrations of the glass with PET-MAD, 6 runs (102 atoms): 1,402 to 2,180 s each on 4 vCPUs (AMD EPYC).", "r²SCAN relaxation of the glass in the DFT code, 6 runs (102 atoms): 174 to 1,583 s each on 16 vCPUs (AMD EPYC, Intel Xeon).", "levels of the glass in the DFT code, once with HSE06 and twice with dielectric-dependent PBE0, 6 runs (102 atoms): 289 to 652 s each on 16 vCPUs (AMD EPYC, Intel Xeon).", "melt and quench of the insulator on the channel with PET-MAD, 10 runs (279 atoms): 1,308 to 8,307 s each on 16 vCPUs (AMD EPYC).", "r²SCAN relaxation of the stack in the DFT code, 10 runs (369 atoms): 418 to 796 s each on 16 vCPUs (AMD EPYC, Intel Xeon)."]}